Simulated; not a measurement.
{"formula": "Sr2LaGaO5", "space_group": "Fmmm", "property": "Seebeck coefficient against doping and temperature", "of": {"carriers": "electrons"}, "method": {"name": "Boltzmann equation at a constant relaxation time, on r²SCAN's bands with spin–orbit coupling", "program": "The DFT code and BoltzTraP2 26.3.1", "known_error": "In our only tests with gaps over 1 eV in r²SCAN, on three oxides and TiCoSb, whose gaps reach 2.2 eV, it fell short of all 14 measured coefficients, typically by a third."}, "notes": ["BoltzTraP2 interpolated the bands from 322 k-points that symmetry leaves distinct, and misses further points near the edges by about 1 meV.", "Each mass is that of one parabolic band with as many electrons and the same conductivity or Seebeck coefficient.", "The values without an axis are for grains of all orientations side by side.", "While one sign of carrier conducts, the coefficient depends on how the relaxation time changes with energy, and not on its length. The second set of values has scattering in proportion to the density of states, which in doped crystals missed measurements by more, nearly always falling short, and sometimes had the wrong sign.", "The highest power factor is sought among the dopings of 10¹⁷ to 10²¹ per cm³ that give the coefficient the carriers' own sign, and leave the Fermi level within 0.5 eV of the gap.", "Doping only moves the Fermi level in the static crystal's bands, which is crude at 10²¹ per cm³. Phonon drag and polarons are left out, and whether the crystal can be so doped or so heated isn't calculated.", "The remaining notes are on the crystal's structure and ground state.", "The gap in r²SCAN is typically 20 to 30% too narrow, by our tests."], "structure": {"cell": {"a": 9.583, "b": 9.702, "c": 11.353}, "sites": [["Sr", "8f", 0.25, 0.25, 0.25], ["Sr", "8g", 0.1734, 0, 0], ["La", "8h", 0, 0.3208, 0], ["Ga", "8i", 0, 0, 0.2486], ["O", "8e", 0.25, 0.25, 0], ["O", "16m", 0, 0.1474, 0.1463], ["O", "16n", 0.1429, 0, 0.356]], "relaxed_in": "r²SCAN", "starting_structure": "a calculated one from the Materials Project"}, "values": {"net_doping_per_cm3": [1e+18, 1e+19, 1e+20, 1e+21], "seebeck_coefficient_microvolt_per_K": {"300 K": [-620, -424, -237, -90], "600 K": [-712, -514, -318, -127], "900 K": [-743, -544, -346, -146]}, "seebeck_coefficient_with_scattering_by_density_of_states_microvolt_per_K": {"300 K": [-535, -338, -154, -51], "600 K": [-646, -448, -254, -90], "900 K": [-710, -512, -316, -139]}, "seebeck_coefficient_by_axis_microvolt_per_K": {"a": {"300 K": [-577, -380, -191, -79], "600 K": [-697, -499, -306, -146], "900 K": [-758, -560, -363, -179]}, "b": {"300 K": [-612, -415, -228, -85], "600 K": [-704, -506, -310, -121], "900 K": [-736, -537, -339, -139]}, "c": {"300 K": [-644, -446, -260, -96], "600 K": [-724, -526, -328, -130], "900 K": [-748, -549, -350, -147]}}, "conductivity_over_relaxation_time_1e18_per_ohm_m_s": {"300 K": [0.013, 0.13, 1.2, 9.9], "600 K": [0.0096, 0.096, 0.94, 8.0], "900 K": [0.0075, 0.075, 0.74, 6.3]}, "conductivity_over_relaxation_time_by_axis_1e18_per_ohm_m_s": {"a": {"300 K": [0.0039, 0.039, 0.34, 1.7], "600 K": [0.0022, 0.022, 0.21, 1.6], "900 K": [0.0017, 0.017, 0.17, 1.5]}, "b": {"300 K": [0.02, 0.19, 1.9, 14], "600 K": [0.014, 0.14, 1.4, 11], "900 K": [0.01, 0.1, 1.0, 8.6]}, "c": {"300 K": [0.014, 0.14, 1.4, 14], "600 K": [0.013, 0.13, 1.3, 11], "900 K": [0.01, 0.1, 1.0, 8.9]}}, "fermi_level_above_the_conduction_band_bottom_eV": {"300 K": [-0.12, -0.06, 0.01, 0.11], "600 K": [-0.31, -0.19, -0.06, 0.08], "900 K": [-0.52, -0.34, -0.15, 0.05]}, "conductivity_mass_in_electron_masses": {"300 K": [2.2, 2.2, 2.3, 2.9], "600 K": [2.9, 2.9, 3.0, 3.5], "900 K": [3.8, 3.8, 3.8, 4.5]}, "seebeck_mass_in_electron_masses": {"300 K": [2.7, 2.7, 2.8, 3.2], "600 K": [2.7, 2.7, 2.7, 2.4], "900 K": [2.3, 2.3, 2.3, 2.0]}, "highest_power_factor_over_relaxation_time_1e10_W_per_m_K2_s": {"300 K": 9.4, "600 K": 15, "900 K": 15}, "doping_at_that_power_factor_per_cm3": {"300 K": 5e+20, "600 K": 5e+20, "900 K": 6e+20}, "seebeck_coefficient_at_that_power_factor_microvolt_per_K": {"300 K": -132, "600 K": -181, "900 K": -194}, "gap_of_these_bands_eV": 3.96}, "ground_state": {"method": "r²SCAN", "program": "dft", "energy_above_hull_meV_per_atom": 4, "magnetic_order": "none"}, "notes_on_the_results": {"notes": ["The bands have a gap of 3.96 eV, against a gap of 3.96 eV without spin–orbit coupling. r²SCAN puts empty f bands too low and filled ones too high, so these results would be unreliable if the narrow f bands of La lay near a band edge, which this calculation doesn't tell.", "Within 0.3 eV of their bottom, the conduction bands have minima at the zone-boundary point k = (0, 0, 1) (one valley) and at Γ (one valley, 0.16 eV higher). Here k is in the reciprocal axes of the conventional cell. Valleys with a barrier of under 15 meV between them count as one."]}, "run_times": {"this_property": ["r²SCAN+SOC single point with band energies, 3 runs (18 atoms, 32 k-points): from 20 s (bands at 33 k-points) to 78 s (bands at 171 k-points) on 16 vCPUs (AMD EPYC), summing to 2.9 min.", "BoltzTraP2, band interpolation and Boltzmann transport (18 atoms, 16 bands, 322 irreducible k-points): 10 s on 4 vCPUs (AMD EPYC).", "BoltzTraP2, band interpolation and search for valleys (18 atoms, 16 bands, 322 irreducible k-points): 3 s on 4 vCPUs (AMD EPYC).", "Together these used 48 vCPU-minutes."]}}